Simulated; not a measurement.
{"formula": "Fe4O3F5", "space_group": "Cm", "property": "orbital make-up of the electronic states", "method": {"name": "r²SCAN+U (U = 2.5 eV on Fe), with Löwdin's projections of the states", "program": "our DFT code", "known_error": "In our tests on eleven compounds of Cr to Ni, VASP's U, which acts on other orbitals than our DFT code's, gave the d states 1 to 9 points more of the valence edge, in one made the lowest empty state another band's, and moved the d states' centre up by up to 0.4 eV and the anion's p down by up to 0.6 in the five where those were compared, while another choice of orbitals often changes a share by 10 to 60% of itself."}, "notes": ["Our DFT code projects the states on free atoms' orbitals, made orthogonal by Löwdin's method, and our own script averages over energy, so counts and shares are approximate.", "A shell's centre is the mean energy of the middle 80% of its filled states, over all its element's atoms, and its marks are the means around their 10% and 90% points. Its count includes its share of the bonds, so a formally empty shell has one too.", "What a shell has below the lowest energy that is counted, as in the 2s bands of N, O and F, is left out, so its count can be short.", "Energies are from the valence-band top, and states are counted down to −12 eV. A shell may have gaps between its marks, so its centre is a mean and needn't be a level. Weight in a distant band can pull a mark far out, and the centre too.", "The U lowers the filled states of the shell that it acts on and raises the empty ones, so these figures depend on its size.", "The shares of the highest filled and the lowest empty state are means over any states that are degenerate with them. Those within 0.3 eV can differ, since a flatter band nearby can outweigh that state.", "The rest of the states lies in shells that aren't named, such as most elements' outer s, or in no orbital, as between the atoms. Most metals' empty p shells aren't projected on, so their neighbours' counts and shares take in part of that weight.", "The remaining notes are on the crystal's structure and ground state.", "In our tests on five chlorides and bromides, the gap in r²SCAN with a U was up to 1.5 eV too narrow. We have tested no fluoride, whose gap may be several eV too narrow.", "r²SCAN+U can choose the wrong magnetic order, or give one to a crystal that really has none."], "caution": "The crystal's structure or ground state is in some doubt; see the notes after the results.", "values": {"filled_shells": {"Fe 3d": {"electrons_per_atom": 5.7, "centre_eV": -5.91, "lower_mark_eV": -8.4, "upper_mark_eV": -1.7}, "O 2p": {"electrons_per_atom": 5.2, "centre_eV": -3.28, "lower_mark_eV": -6.8, "upper_mark_eV": -1.6}, "F 2p": {"electrons_per_atom": 5.7, "centre_eV": -5.68, "lower_mark_eV": -7.7, "upper_mark_eV": -3.8}}, "shares_within_0.3_eV_of_the_valence_band_top_percent": {"Fe 3d": 95, "F 2p": 4, "the rest": 1}, "shares_within_0.3_eV_of_the_conduction_band_bottom_percent": {"Fe 3d": 96, "F 2p": 3, "O 2p": 1}, "shares_of_the_highest_filled_state_percent": {"Fe 3d": 94, "F 2p": 5}, "shares_of_the_lowest_empty_state_percent": {"Fe 3d": 95, "F 2p": 4}, "other_spins_edge_below_the_valence_band_top_eV": 0.96, "other_spins_edge_above_the_conduction_band_bottom_eV": 0.12, "top_and_bottom_have_opposite_spins": false}, "structure": {"cell": {"a": 9.403, "b": 6.087, "c": 10.23, "beta": 112.85}, "sites": [["Fe", "2a", 0, 0, 0], ["Fe", "2a", 0.2417, 0, 0.5105], ["Fe", "2a", 0.484, 0, 0.0155], ["Fe", "2a", 0.7434, 0, 0.5031], ["Fe", "4b", 0.1231, 0.2413, 0.7481], ["Fe", "4b", 0.3721, 0.2631, 0.2475], ["O", "2a", 0.0736, 0, 0.8546], ["O", "2a", 0.1765, 0, 0.6602], ["O", "2a", 0.4127, 0, 0.1636], ["O", "2a", 0.666, 0, 0.653], ["O", "2a", 0.8184, 0, 0.3522], ["O", "2a", 0.9254, 0, 0.1504], ["F", "2a", 0.3143, 0, 0.3556], ["F", "2a", 0.5614, 0, 0.8539], ["F", "4b", 0.0904, 0.261, 0.403], ["F", "4b", 0.147, 0.2441, 0.1038], ["F", "4b", 0.3408, 0.2654, 0.9021], ["F", "4b", 0.3986, 0.2622, 0.6045]], "relaxed_in": "r²SCAN+U (U = 2.5 eV on Fe)", "starting_structure": "a calculated one from the Materials Project"}, "ground_state": {"method": "r²SCAN+U", "program": "our DFT code", "energy_above_hull_meV_per_atom": 44, "magnetic_order": "ferrimagnetic"}, "notes_on_the_results": {"notes": ["The remaining notes are on the crystal's structure and ground state.", "Another structure of this formula, one from the Materials Project in space group Imm2, lies 6 meV per atom below the crystal.", "The electrons with a U may settle in several states, and this is the lowest that a search found in this cell."]}, "run_times": {"this_property": ["Our DFT code, r²SCAN+U single point with density of states (24 atoms, 5×5×5 k-mesh, 12×12×12 k-mesh for the density of states, spin-polarised): 9.3 min on 16 vCPUs (Intel Xeon)."]}}